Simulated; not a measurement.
{"step": "Rh(CH2CHCH2)(CO)2* + H* → Rh(CO)2* + CH3CHCH2*", "covered_by": "H*, 8 in the cell, or 7.9 a nm²", "face": "RhAl(110)", "about": "Part of a network of reactions for the thermal atomic layer deposition of RhAl on itself. The slab was cut from the crystal at rev-vdW-DF2's lattice (a = 2.990 Å), and is 6.4 Å thick, with its lowest 50% of atoms held and Al and Rh outermost. In rev-vdW-DF2 it had the lowest surface energy of 8 endings of 5 low-index faces that aren't polar, each in its smallest cell, at chemical potentials midway between those of the film's equilibria with its two neighbouring solids. In rev-vdW-DF2's tests of this slab with Cl, CO and an adatom, a finer k-mesh than the energies' moved an energy of adsorption by up to 0.04 eV (2.3%), a wider cell (where the site was the same) by 0.009 eV (0.5%), and more held layers by 0.06 eV (3.7%), where the percentages are of those energies' mean size.", "method": "Plane-wave PAW DFT in our DFT code. rev-vdW-DF2 made the structures and vibrations, from starts that learned potentials proposed, and r²SCAN+rVV10, optB88-vdW and RPBE are single points on those structures. optB88-vdW is close kin to rev-vdW-DF2, so their agreement shows little. RPBE has no dispersion, so it binds large fragments too weakly, to the slab and to each other. A star marks what is adsorbed. Energies are electronic, with no zero-point energy unless they say so. PET-MAD ran with D3 dispersion. The slab is Al32Rh32, with its lowest 32 atoms held, in a cell of 1.01 nm² by 25 Å, with a dipole correction. Its k-mesh is 2×2 shifted for structures and 3×3 for energies, which are extrapolated from a Gaussian smearing of 0.2 eV. Each energy had a search for lower electronic states. rev-vdW-DF2's also tested for a magnet, and the other methods have spin only where it found one. In a bond or a structure the slab's atoms are marked (s) and the layer's (l), and z is from the slab's highest atom under the layer alone. Atoms count as bonded within 1.22 times the sum of their covalent radii plus 0.1 Å, and hollows of different stacking aren't told apart. Wavenumbers are with the slab held still, so by the reduced mass the stretch of a bond to one of its atoms is too low, by up to about half where that atom is much the lighter. The layer is held still too, so the stretch of a heavy atom's bond to one of its light atoms can be several times too low. The layer's copies are spectators, and whatever the equation names is added to them. Every structure has that same count, which stay whole on the slab but are arranged anew, and its energy is taken against the layer alone, as its own search arranged it, which needn't be the lowest way. What is added can squeeze the spectators into the rest of a small cell, which can cost more than on a wide face at this coverage. Only a metal atom that is added, bare or in a complex, may bond to spectators, and not if one of its ligands is their like. Any other bond to one counts as another species, and so as another step. Whether such a layer would form, or last at a process's temperature, isn't tested here. Each reactant and product is at its lowest found, in a cell of its own with the whole layer. But Rh(CH2CHCH2)(CO)2* was sought by landing the free molecule, so a lower form may lie behind a barrier. A path may pass through such a form, and the values still count from the given one.", "the_layer_alone_in_rev-vdW-DF2": {"copies_by_their_bonds": {"H to 1 Al and 2 Rh": 8}}, "search": "The learned potential PET-MAD began 64 scans, tried tops in 256 further arrangements of the spectators, and refined the lowest. DFT tried 1 of its lowest paths, and a lower one may exist. Moves between sites, of the spectators too, are taken to be faster than the step.", "known_errors": ["Against 15 barriers of small molecules on Ru, Rh, Ir and NiAl, derived from measurements (three are those of functionals that match molecular beams, one of them RPBE), the mean absolute error was 0.41 eV (46% of the mean size) in rev-vdW-DF2, 0.50 (55%) in r²SCAN+rVV10, 0.35 (39%) in optB88-vdW and 0.16 (18%) in RPBE. On average rev-vdW-DF2 put the 7 from the gas 0.56 eV (77%) too low, the 5 splittings on the surface 0.29 eV (31%) too low and the 3 recombinations 0.28 eV (22%) too high. In rev-vdW-DF2, 29 differences between them of over 0.2 eV (0.87 on average) were 58% off, and 86% had the right sign. So rev-vdW-DF2 missed our pass mark (0.2 eV and 25%, with differences under 50% off and 85% right in sign). RPBE met it. Trends between faces are barely tested. No measured case had a halogen, a precursor or a large ligand, or was on Mo or a silicide.", "In all 26 whole reactions that were checked against tabulated enthalpies (of metal halides, carbonyls and RuO₄), all four methods put the way from the gaseous precursor to the film too far uphill, by a mean 1.6 to 1.9 eV a molecule (47% to 57% of the mean size). Their spread doesn't show this error, and how it's shared among the steps is unknown.", "That check is of clean faces. Among spectators only two values were checked, water's binding among O on Ru and CO's barrier to burning among O on Rh (with 0.44 of a layer, against the measured 0.5), and the mean absolute error was 0.18 eV (20% of the mean size) in rev-vdW-DF2, 0.33 (37%) in r²SCAN+rVV10, 0.18 (21%) in optB88-vdW and 0.27 (30%) in RPBE. These are too few for a pass.", "A lower arrangement may exist. A fragment that is no step's reactant has seldom had such a start.", "Of 161 random states and tops on covered faces, a search twice as long from another seed found one lower by over 0.1 eV for 29 (18%), by 1.12 eV at most, and only a higher one for 25. It found one for 1 of the 2 that had none.", "In 14 random cases with no spin in the narrower cells, VASP's r²SCAN+rVV10 gave the saddles' heights over their two ends within 0.008 eV of this program's on average (1.0% of their mean size), and 0.04 eV at worst."], "outcome": "The top is a saddle that was converged on DFT's forces, with a negative curvature along its mode. DFT relaxations from its two sides gave the structures before and after it. Those could stop at 0.05 eV/Å, so either may be a shelf and no true minimum. It's the highest point of a path of several stages, not all of which DFT followed.", "top_above_the_reactants_eV": {"covered": {"rev-vdW-DF2": 0.81, "r²SCAN+rVV10": 0.89, "optB88-vdW": 0.79, "RPBE": 1.01, "range": "0.22 eV, 25% of their mean size (0.10 eV without RPBE)"}, "clean": {"rev-vdW-DF2": 0.76, "r²SCAN+rVV10": 0.84, "optB88-vdW": 0.78, "RPBE": 0.97}}, "rates": {"about": "By transition-state theory, at kT/h over the highest in free energy of the top and the two sides, with no tunnelling, diffusion or count of equivalent paths. Where two fragments meet, a constant is per site, and is to be multiplied by both coverages. The adsorbate's atoms vibrate harmonically on a rigid slab, with imaginary modes and those under 50 cm⁻¹ raised to that, which understates the entropy of what is loosely bound. They leave out the layer's own vibrations and the entropy of its arrangements. The products apart have no energy here, so no rise to them is counted.", "°C": [200, 300, 400], "forward": {"rev-vdW-DF2_zero_point_change_to_the_top_eV": -0.04, "rev-vdW-DF2_prefactor_over_the_top_at_300_°C_per_s": "5.8e+12", "log10_rate_constant_per_s": {"rev-vdW-DF2": [4.6, 6.1, 7.1], "r²SCAN+rVV10": [3.7, 5.3, 6.5], "optB88-vdW": [4.8, 6.2, 7.2], "RPBE": [2.3, 4.2, 5.5], "range": [2.5, 2.0, 1.7], "range_without_RPBE": [1.1, 0.9, 0.7]}}}, "in_rev-vdW-DF2": {"apart": {"Rh(CH2CHCH2)(CO)2*": "Rh to 1 Al and 2 Rh; C to 1 Rh (×2)", "H*": "H to 1 Rh"}, "along_the_path": {"before": {"eV_against_the_top_on_the_structures_mesh": -0.16, "parting_Rh1–C7_Å": 2.24, "forming_C2–H14_Å": 2.39, "bonded": "Rh to 2 Al and 2 Rh; C to 1 Rh (×3); H to 1 Al and 1 Rh"}, "top": {"eV_against_the_top_on_the_structures_mesh": 0.0, "parting_Rh1–C7_Å": 2.24, "forming_C2–H14_Å": 1.81, "bonded": "Rh to 2 Al and 2 Rh; C to 1 Rh (×3); H to 1 Rh"}, "after": {"eV_against_the_top_on_the_structures_mesh": -1.23, "parting_Rh1–C7_Å": 2.28, "forming_C2–H14_Å": 1.11, "bonded": "Rh to 2 Al and 2 Rh; C to 1 Rh (×2)"}}, "at_the_top": {"bonds_to_the_slab_Å": {"Rh1–Al(s)": [2.38, 2.54], "Rh1–Rh(s)": [2.8, 2.8], "C2–Rh(s)": [2.54], "C10–Rh(s)": [2.08], "C12–Rh(s)": [2.1], "H14–Rh(s)": [1.62]}, "own_bonds_Å": {"Rh1–C5": 2.42, "C2–C5": 1.46, "Rh1–C7": 2.24, "C5–C7": 1.4, "Rh1–C10": 2.05, "C10–O11": 1.18, "Rh1–C12": 2.02, "C12–O13": 1.18}, "bader_charge_e": -1.19, "bader_charges_e": {"Rh1": -0.4, "C2": -0.11, "C5": -0.06, "C7": -0.1, "C10": 0.81, "O11": -1.11, "C12": 0.81, "O13": -1.11}, "work_function_eV": {"the_layer_alone": 4.93, "with_it": 4.67}, "wavenumbers_cm-1": "637i 68 69 92 100 122 141 162 173 182 199 217 306 336 351 363 390 402 424 436 468 482 691 748 895 925 957 974 1049 1193 1239 1377 1431 1486 1802 1831 1858 2996 3029 3043 3094 3133", "to_the_nearest_spectators_Å": ["H3–H(l) 2.40", "H6–H(l) 2.56", "H14–H(l) 2.58"], "structure_Å": "Rh1 0.00 0.00 1.84; C2 -0.24 -3.21 2.53; H3 -0.86 -4.10 2.52; H4 0.68 -3.37 3.11; C5 -0.93 -1.98 2.89; H6 -1.98 -1.91 2.57; C7 -0.47 -1.01 3.78; H8 0.47 -1.17 4.32; H9 -1.19 -0.35 4.27; C10 1.86 -0.82 2.06; O11 2.62 -0.98 2.95; C12 -1.55 1.26 2.11; O13 -2.12 1.79 3.00; H14 1.07 -3.55 1.33; Al(s) 0.97 1.44 0.00; Al(s) -0.82 -1.10 -0.10; Rh(s) -1.62 1.37 0.01; Rh(s) 1.84 -1.01 -0.01; Rh(s) 0.11 -3.46 0.02; H(l) -2.50 -5.28 1.21; H(l) -3.81 -2.60 0.93; H(l) 2.55 -5.67 1.28"}}, "doubts": ["Some of these results are doubtful; see the notes after them."], "notes_on_the_results": {"doubts": ["Past the top the new bond has formed, but the products are still joined. DFT didn't follow the rest of the way, so the barrier may be too low.", "On the clean face, past the top the new bond has formed, but the products are still joined. DFT didn't follow the rest of the way, so the barrier may be too low."]}, "run_times": ["a search for a fragment's layers with the learned potential PET-MAD (88 atoms): 1,037 s on 16 vCPUs (AMD EPYC).", "anneals by molecular dynamics, and relaxations with a learned potential, and not DFT (72 atoms): 106 s on one shared H100.", "relaxations with a learned potential, and not DFT (72 atoms): 1 s on one shared H100.", "rev-vdW-DF2 relaxation of a slab in our DFT code, 4 runs (72 atoms): 29 to 36 s each on 16 vCPUs (AMD EPYC).", "rev-vdW-DF2 single point on a slab in our DFT code, with a search for lower electronic states, 4 runs (72 to 86 atoms): 13 to 705 s each on 16 vCPUs (AMD EPYC, Intel Xeon).", "a search for a fragment's poses with the learned potential PET-MAD (77 atoms): 790 s on 16 vCPUs (AMD EPYC).", "a search for a step's saddles with the learned potential PET-MAD, 2 runs (78 to 86 atoms): 3,493 to 4,558 s each on 16 vCPUs (AMD EPYC).", "a search for a fragment's poses among spectators with the learned potential PET-MAD (85 atoms): 592 s on 16 vCPUs (AMD EPYC).", "rev-vdW-DF2 search for a saddle and its ends in our DFT code, with the learned potential PET-MAD choosing the steps (86 atoms): 356 s on 16 vCPUs (AMD EPYC).", "r²SCAN+rVV10 single point on a slab in our DFT code, with a search for lower electronic states, 2 runs (72 to 86 atoms): 85 to 122 s each on 16 vCPUs (AMD EPYC).", "optB88-vdW single point on a slab in our DFT code, with a search for lower electronic states, 2 runs (72 to 86 atoms): 35 to 47 s each on 16 vCPUs (AMD EPYC).", "RPBE single point on a slab in our DFT code, with a search for lower electronic states, 2 runs (72 to 86 atoms): 32 to 35 s each on 16 vCPUs (AMD EPYC, Intel Xeon).", "rev-vdW-DF2 force constants of an adsorbate by finite differences in our DFT code, 3 runs (86 atoms): 342 to 738 s each on 16 vCPUs (AMD EPYC, Intel Xeon)."]}